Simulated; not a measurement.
{"formula": "Fe2NbAl", "space_group": "Fm-3m", "property": "Seebeck coefficient against doping and temperature", "of": {"carriers": "electrons"}, "method": {"name": "Boltzmann equation at a constant relaxation time, on HSE06's bands with spin–orbit coupling", "program": "The DFT code and BoltzTraP2 26.3.1", "known_error": "In our tests on 16 doped crystals with gaps under 1 eV in r²SCAN, it missed 66 measured coefficients by 20 μV/K in the median, and nine in ten by under 70. Our tests had bands that were fitted to HSE06's levels at fewer k-points."}, "notes": ["In an intermetallic compound of a transition metal, HSE06 can make the gap far too wide.", "Each mass is that of one parabolic band with as many electrons and the same conductivity or Seebeck coefficient.", "While one sign of carrier conducts, the coefficient depends on how the relaxation time changes with energy, and not on its length. The second set of values has scattering in proportion to the density of states, which in doped crystals missed measurements by more, nearly always falling short, and sometimes had the wrong sign.", "The highest power factor is sought among the dopings of 10¹⁷ to 10²¹ per cm³ that give the coefficient the carriers' own sign, and leave the Fermi level within 0.5 eV of the gap.", "Doping only moves the Fermi level in the static crystal's bands, which is crude at 10²¹ per cm³. Phonon drag and polarons are left out, and whether the crystal can be so doped or so heated isn't calculated.", "The remaining notes are on the crystal's structure and ground state.", "r²SCAN puts the magnetic metals Cr, Fe and Co too low in energy beside many of their compounds, so one that has been made can seem unstable, most of all where that element is among its competing phases.", "In an intermetallic compound, boride, carbide or silicide of a transition metal, the gap in r²SCAN can be too wide as well as too narrow."], "values": {"net_doping_per_cm3": [1e+18, 1e+19, 1e+20, 1e+21], "seebeck_coefficient_microvolt_per_K": {"300 K": [-404, -214, -71, -21], "600 K": [-498, -303, -131, -42], "900 K": [-554, -362, -180, -68]}, "seebeck_coefficient_with_scattering_by_density_of_states_microvolt_per_K": {"300 K": [-352, -165, -36, 7], "600 K": [-440, -245, -77, 12], "900 K": [-490, -295, -113, 8]}, "conductivity_over_relaxation_time_1e18_per_ohm_m_s": {"300 K": [0.11, 1.1, 9.7, 53], "600 K": [0.1, 1.0, 9.0, 51], "900 K": [0.09, 0.88, 8.1, 47]}, "undoped_seebeck_coefficient_microvolt_per_K": {"600 K": -103, "900 K": -78}, "undoped_seebeck_coefficient_with_scattering_by_density_of_states_microvolt_per_K": {"600 K": -313, "900 K": -278}, "undoped_conductivity_over_relaxation_time_1e18_per_ohm_m_s": {"600 K": 0.00012, "900 K": 0.0086}, "undoped_carriers_of_each_sign_per_cm3": {"600 K": 670000000000000.0, "900 K": 5.5e+16}, "fermi_level_above_the_conduction_band_bottom_eV": {"300 K": [-0.06, 0.01, 0.14, 0.48], "600 K": [-0.17, -0.05, 0.12, 0.46], "900 K": [-0.31, -0.13, 0.08, 0.43]}, "conductivity_mass_in_electron_masses": {"300 K": [0.25, 0.25, 0.29, 0.53], "600 K": [0.28, 0.28, 0.31, 0.55], "900 K": [0.32, 0.32, 0.35, 0.6]}, "seebeck_mass_in_electron_masses": {"300 K": [0.5, 0.5, 0.53, 0.69], "600 K": [0.52, 0.52, 0.55, 0.71], "900 K": [0.55, 0.55, 0.58, 0.78]}, "highest_power_factor_over_relaxation_time_1e10_W_per_m_K2_s": {"300 K": 5.9, "600 K": 16, "900 K": 27}, "doping_at_that_power_factor_per_cm3": {"300 K": 3e+19, "600 K": 9e+19, "900 K": 2e+20}, "seebeck_coefficient_at_that_power_factor_microvolt_per_K": {"300 K": -136, "600 K": -141, "900 K": -142}, "gap_of_these_bands_eV": 1.12}, "structure": {"cell": {"a": 5.875}, "sites": [["Fe", "8c", 0.25, 0.25, 0.25], ["Nb", "4a", 0, 0, 0], ["Al", "4b", 0.5, 0.5, 0.5]], "relaxed_in": "r²SCAN", "starting_structure": "a calculated one from the Open Quantum Materials Database"}, "ground_state": {"method": "r²SCAN", "program": "dft", "energy_above_hull_meV_per_atom": 18, "magnetic_order": "none"}, "notes_on_the_results": {"notes": ["HSE06's levels were calculated at every k-point. A rough fit to them, from r²SCAN's bands, served only to choose the first of those k-points.", "The bands have a gap of 1.12 eV, against a gap of 0.55 eV in r²SCAN with spin–orbit coupling.", "Within 0.3 eV of their bottom, the conduction bands have minima at X (3 valleys). Valleys with a barrier of under 15 meV between them count as one. Where two bands cross, the interpolation can make the crossing look like a valley.", "The sums count the calculated bands' states within 1.2 eV of the band edges, with BoltzTraP2's limit on the Fermi function's argument (fd._FD_XMAX) set to 60. For the second set, our script finds the mean squared velocity at each energy in bins of 0.005 meV, on up to eight randomly shifted k-meshes.", "BoltzTraP2 interpolated the bands from 82 k-points that symmetry leaves distinct, and misses further points near the edges by about 1 meV. As a check, the sums were repeated with those further points in the interpolation, with other random shifts. That changes the given tables of Seebeck coefficients and conductivities by 2% or less, with a coefficient's size taken as at least 86 μV/K and at most 500.", "The undoped values hang on the gap, and the coefficient above all on the assumption that electrons and holes have the same relaxation time. At 600 and 900 K they hold only for a perfect crystal, since a real one's defects can outnumber so few carriers. At 300 K so few carriers cross the gap that they aren't given."]}, "run_times": {"this_property": ["r²SCAN+SOC single point with band energies, 8 runs (4 atoms, 7×7×7 k-mesh): from 7 s (bands at 3 k-points) to 13 s (bands at 102 k-points) on 4 vCPUs, summing to 74 s.", "Gaussian-process model of a hybrid's correction to the bands, 5 runs: 1 to 2 s each on 4 vCPUs, summing to 7 s.", "HSE06+SOC single point with band energies, 4 runs (4 atoms, 5×5×5 k-mesh, light settings): from 19 s (bands at 20 k-points) to 23 s (bands at 28 k-points) on 16 vCPUs (AMD EPYC), summing to 85 s.", "HSE06+SOC single point with band energies, 2 runs (4 atoms, 5×5×5 k-mesh, light settings): 59 s (bands at 166 k-points) and 62 s (bands at 5 k-points) on 16 vCPUs (Intel Xeon).", "BoltzTraP2, band interpolation and Boltzmann transport, 2 runs (4 atoms, 6 bands): 26 s (82 irreducible k-points) and 28 s (110 irreducible k-points) on 4 vCPUs (AMD EPYC).", "BoltzTraP2, band interpolation and search for valleys (4 atoms, 6 bands, 82 irreducible k-points): 19 s on 4 vCPUs (AMD EPYC).", "Together these used 65 vCPU-minutes."]}}